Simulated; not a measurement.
{"step": "NH2* → NH* + H*", "face": "Rh(211)", "about": "Part of a network of reactions for the thermal atomic layer deposition of Rh on itself. The slab was cut from the crystal at rev-vdW-DF2's lattice (a = 3.811 Å), and is 8.4 Å thick, with its lowest 50% of atoms held. It has (111) terraces three atoms wide, between (100) steps. In rev-vdW-DF2's tests of this slab with Cl, CO and an adatom, a finer k-mesh than the energies' moved an energy of adsorption by up to 0.02 eV (1.3%), a wider cell (where the site was the same) by 0.006 eV (0.4%), and more held layers by 0.03 eV (1.7%), where the percentages are of those energies' mean size. The clean slab has no moment in rev-vdW-DF2, but r²SCAN+rVV10 has a magnetic state that is 2 meV an atom lower, which isn't used.", "method": "Plane-wave PAW DFT in our DFT code. rev-vdW-DF2 made the structures and vibrations, from starts that learned potentials proposed, and r²SCAN+rVV10, optB88-vdW and RPBE are single points on those structures. optB88-vdW is close kin to rev-vdW-DF2, so their agreement shows little, and RPBE has no dispersion, so it binds large fragments too weakly. A star marks what is adsorbed. Each fragment is alone in its cell on a clean face, where a film that grows is crowded and rough. Energies are electronic, with no zero-point energy unless they say so. The slab is Rh72, with its lowest 36 atoms held, in a cell of 1.07 nm² by 25 Å, with a dipole correction. Its k-mesh is 2×2 shifted for structures and 3×3 for energies, which are extrapolated from a Gaussian smearing of 0.2 eV. Each energy had a search for lower electronic states. rev-vdW-DF2's also tested for a magnet, and the other methods have spin only where it found one. Wavenumbers are with the slab held still, so by the reduced mass the stretch of a bond to one of its atoms is too low, by up to about half where that atom is much the lighter. Reactants and products are each at their lowest found, and apart, from runs that aren't among those timed here. Atoms count as bonded within 1.22 times the sum of their covalent radii plus 0.1 Å, and hollows of different stacking aren't told apart.", "search": "The learned potential PET-MAD began 18 scans and 40 guesses with the bonds half made, and refined the lowest, which it also tried at 24 other places. Another learned potential climbed from 32 copies of the lowest tops. DFT tried 2 of the lowest paths, and a lower one may exist. Moves between sites and conformers are taken to be faster than the step. One calculator jumped between all these structures, which is the likely cause of any warning on its trajectory's energy.", "known_errors": ["Against 15 barriers of small molecules on Ru, Rh, Ir and NiAl, derived from measurements (three are those of functionals that match molecular beams, one of them RPBE), the mean absolute error was 0.41 eV (46% of the mean size) in rev-vdW-DF2, 0.50 (55%) in r²SCAN+rVV10, 0.35 (39%) in optB88-vdW and 0.16 (18%) in RPBE. On average rev-vdW-DF2 put the 7 from the gas 0.56 eV (77%) too low, the 5 splittings on the surface 0.29 eV (31%) too low and the 3 recombinations 0.28 eV (22%) too high. In rev-vdW-DF2, 29 differences between them of over 0.2 eV (0.87 on average) were 58% off, and 86% had the right sign. So rev-vdW-DF2 missed our pass mark (0.2 eV and 25%, with differences under 50% off and 85% right in sign). RPBE met it. Trends between faces are barely tested. No measured case had a halogen, a precursor or a large ligand, or was on Mo or a silicide.", "A random 162 steps were searched again on PET-MAD alone, about three times as hard and from another seed. In rev-vdW-DF2 its top was over 0.1 eV lower (about 14% of a typical barrier) in 24, and that much higher in 11. Only 10 of the lower ones were converged saddles that lead to the products, and those were at most 0.5 eV lower.", "As a test of the program alone, VASP made r²SCAN+rVV10 single points on the same structures for 1099 steps of smaller fragments without spin. Its barriers differed from our DFT code's by a mean 0.004 eV (0.6% of their mean size), and by at most 0.03."], "outcome": "The top is a saddle that was converged on DFT's forces, with a negative curvature along its mode. DFT relaxations from its two sides gave the structures before and after it. Those could stop at 0.05 eV/Å, so either may be a shelf and no true minimum.", "top_above_the_reactants_eV": {"rev-vdW-DF2": 1.26, "r²SCAN+rVV10": 1.29, "optB88-vdW": 1.35, "RPBE": 1.44, "range": "0.18 eV, 13% of their mean size (0.09 eV without RPBE)"}, "reaction_energy_eV": {"rev-vdW-DF2": 0.19, "r²SCAN+rVV10": 0.14, "optB88-vdW": 0.25, "RPBE": 0.34, "range": "0.20 eV, 87% of their mean size (0.11 eV without RPBE)", "signs": "agree"}, "rates": {"about": "By transition-state theory, at kT/h over the highest in free energy of the top and the two sides, with no tunnelling, diffusion or count of equivalent paths. Where two fragments meet, a constant is per site, and is to be multiplied by both coverages. The adsorbate's atoms vibrate harmonically on a rigid slab, with imaginary modes and those under 50 cm⁻¹ raised to that, which understates the entropy of what is loosely bound.", "°C": [200, 300, 400], "forward": {"rev-vdW-DF2_zero_point_change_to_the_top_eV": -0.26, "rev-vdW-DF2_prefactor_over_the_top_at_300_°C_per_s": "6.9e+12", "log10_rate_constant_per_s": {"rev-vdW-DF2": [2.0, 4.0, 5.4], "r²SCAN+rVV10": [1.7, 3.7, 5.2], "optB88-vdW": [1.1, 3.2, 4.7], "RPBE": [0.1, 2.4, 4.0], "range": [1.9, 1.6, 1.4], "range_without_RPBE": [0.9, 0.8, 0.7]}}, "backward": {"rev-vdW-DF2_zero_point_change_to_the_top_eV": -0.1, "rev-vdW-DF2_prefactor_over_the_top_at_300_°C_per_s": "1.6e+13", "log10_rate_constant_per_s": {"rev-vdW-DF2": [2.8, 4.7, 6.0], "r²SCAN+rVV10": [2.0, 4.0, 5.4], "optB88-vdW": [2.4, 4.4, 5.7], "RPBE": [2.5, 4.4, 5.8], "range": [0.8, 0.7, 0.6], "range_without_RPBE": [0.8, 0.7, 0.6]}}}, "in_rev-vdW-DF2": {"apart": {"NH2*": "N to 2 Rh", "H*": "H to 2 Rh", "NH*": "N to 3 Rh"}, "along_the_path": {"before": {"eV_against_the_top_on_the_structures_mesh": -1.28, "parting_N1–H2_Å": 1.02, "bonded": "N to 2 Rh"}, "top": {"eV_against_the_top_on_the_structures_mesh": 0.0, "parting_N1–H2_Å": 1.55, "bonded": "N to 2 Rh; H to 2 Rh"}, "after": {"eV_against_the_top_on_the_structures_mesh": -0.65, "parting_N1–H2_Å": 2.83, "bonded": "N to 2 Rh; H to 3 Rh"}}, "at_the_top": {"bonds_to_the_slab_Å": {"N1–Rh(s)": [1.94, 1.94], "H2–Rh(s)": [1.92, 1.92]}, "own_bonds_Å": {"N1–H3": 1.03}, "bader_charge_e": -0.44, "bader_charges_e": {"N1": -0.9, "H2": 0.07, "H3": 0.4}, "work_function_eV": {"clean": 5.15, "with_it": 4.94}, "d_band_centre_of_the_bonded_atoms_when_clean_eV": -1.73, "largest_move_of_a_slab_atom_Å": 0.1, "wavenumbers_cm-1": "1184i 214 428 443 446 534 728 899 3342", "structure_Å": "N1 0.00 0.00 0.98; H2 0.74 0.91 -0.03; H3 0.31 0.38 1.88; Rh(s) -1.72 0.11 0.08; Rh(s) 0.45 -1.66 0.08; Rh(s) 1.85 0.10 -1.38; Rh(s) -0.27 1.83 -1.38"}}, "run_times": ["a search for a fragment's poses with the learned potential PET-MAD (75 atoms): 101 s on 16 vCPUs (Intel Xeon).", "a search for a step's saddles with the learned potential PET-MAD (75 atoms): 1,149 s on 16 vCPUs (Intel Xeon).", "rev-vdW-DF2 search for a saddle and its ends in our DFT code, with the learned potential PET-MAD choosing the steps (75 atoms): 1,435 s on 16 vCPUs (Intel Xeon).", "rev-vdW-DF2 relaxation of a slab in our DFT code (72 atoms): 34 s on 16 vCPUs (AMD EPYC).", "rev-vdW-DF2 single point on a slab in our DFT code, with a search for lower electronic states, 3 runs (72 to 75 atoms): 25 to 525 s each on 16 vCPUs (AMD EPYC, Intel Xeon).", "r²SCAN+rVV10 single point on a slab in our DFT code, with a search for lower electronic states, 2 runs (72 to 75 atoms): 122 to 193 s each on 16 vCPUs (AMD EPYC).", "optB88-vdW single point on a slab in our DFT code, with a search for lower electronic states, 2 runs (72 to 75 atoms): 38 to 58 s each on 16 vCPUs (AMD EPYC).", "RPBE single point on a slab in our DFT code, with a search for lower electronic states, 2 runs (72 to 75 atoms): 29 to 54 s each on 16 vCPUs (AMD EPYC, Intel Xeon).", "searches for saddles and their ends with a learned potential, and not DFT (75 atoms): 30 s on one shared H100.", "rev-vdW-DF2 force constants of an adsorbate by finite differences in our DFT code (75 atoms): 260 s on 16 vCPUs (AMD EPYC)."]}